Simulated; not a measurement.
{"formula": "RbGeI3", "space_group": "Pnma", "property": "band gap", "method": {"name": "HSE06, without phonons or spin–orbit coupling, but for the values that name the coupling", "program": "dft", "known_error": "In our tests on 31 oxides and halides of Zn, Cd, Ga, In, Ge, Sn or Sb, HSE06's gap was nearly always narrower than the measured one, by 0.55 eV on average."}, "notes": ["HSE06's band edges were sought on its k-mesh, at points where the ground state's bands lie at or near their edges, and where its own levels pointed to a narrower gap. So a place that symmetry doesn't fix is usually taken from those bands, and is only rough.", "The change that spin–orbit coupling makes to the gap is from HSE06 made self-consistent with it.", "HSE06's band edges weren't searched for again with the coupling, so its gap with that may really be narrower.", "If this is a halide perovskite, its gap with the coupling is far too narrow: in our tests by 0.5 eV with germanium, and in static cubic cells by 1.1 to 2.1 with tin and 1.5 with lead.", "Coordinates of k are in the reciprocal axes of the conventional cell."], "caution": "The crystal's structure or ground state is in some doubt; see the notes after the results.", "structure": {"cell": {"a": 10.19, "b": 4.445, "c": 16.781}, "sites": [["Rb", "4c", 0.0767, 0.25, 0.1705], ["Ge", "4c", 0.3412, 0.25, 0.9385], ["I", "4c", 0.2098, 0.25, 0.7898], ["I", "4c", 0.3324, 0.25, 0.5014], ["I", "4c", 0.4751, 0.25, 0.1122]], "relaxed_in": "r²SCAN+rVV10", "starting_structure": "a calculated one from the Materials Cloud three-dimensional crystals database, as copied in the data set Massive Atomic Diversity"}, "values": {"band_gap_eV": 2.73, "gap_type": "indirect", "valence_top_at": "near k = (0, 0.17, 0)", "conduction_bottom_at": "zone-boundary point k = (0.5, 0, 0)", "least_direct_gap_eV": 2.85, "least_direct_gap_at": "near k = (0.39, 0, 0)", "band_gap_with_spin_orbit_eV": 2.6, "least_direct_gap_with_spin_orbit_eV": 2.69}, "ground_state": {"method": "r²SCAN+rVV10", "program": "dft", "energy_above_hull_meV_per_atom": 0, "band_gap_eV": 2.3, "band_gap_with_spin_orbit_eV": 2.19, "magnetic_order": "none"}, "notes_on_the_results": {"notes": ["The remaining notes are on the crystal's structure and ground state.", "The ground state's band edges weren't searched for again with spin–orbit coupling, so its gap with that may be too wide."]}, "run_times": {"this_property": ["HSE06 single point with band energies (20 atoms, 18 k-points, bands at 8 k-points): 46 s on 32 vCPUs (AMD EPYC).", "HSE06 single point with band energies (20 atoms, 6 k-points, bands at 3 k-points): 25 s on 16 vCPUs (AMD EPYC).", "HSE06+SOC single point with band energies (20 atoms, 6 k-points, bands at 3 k-points): 2.0 min on 32 vCPUs (AMD EPYC).", "Together these used 96 vCPU-minutes."]}}